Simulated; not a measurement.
{"material": "PdSn₃ on AlGaN₂(0001)", "family": "contacts to nitride semiconductors", "design": {"semiconductor": "AlGaN2", "face": "(0001)", "contact": "PdSn3"}, "name": "PdSn₃ on AlGaN₂(0001)", "semiconductor": "AlGaN2", "semiconductor_face": "(0001)", "contact": "PdSn3", "contact_structure": "relaxed from COD 1536193", "contact_space_group": "Cmce", "spin": "none, so any magnetic order is left out", "terminating_element": null, "segregated_element": null, "method": "Periodic cells of alternating semiconductor and contact, each with two interfaces and its own orientation of the contact, which takes the strain. The learned potential PET-MAD chose each cell's endings and arrangement. Our DFT code then relaxed all but the semiconductor's middle in r²SCAN (PAW, 480 eV). A barrier joins r²SCAN's Fermi level to the bulk's HSE06 band edges through the electrostatic potential in that middle, with spin–orbit coupling in the valence edge. It is the named face's, and the interface energy is the mean of that face's and the opposite one's. The interface energy is against the bulk semiconductor and the strained contact, whose strain energy is the learned potential's, at the chemical potentials given, which are in the middle of any range that is left free, and against the pure element for any added atoms. That with no reservoir has each cell at the potentials that favour it least, of those that the two crystals allow with the difference between the two mixed elements held as given. A relaxation has settled once its forces are under 0.12 eV/Å and the next step promises under 0.03 eV, or once they are under 0.35 eV/Å and two steps have gained under 0.03 eV.", "check_against_measurements": {"summary": "This method failed its comparison with measurements on such contacts. Against published electron barriers of 13 contacts on GaN and AlN, it was 1.16 eV off (root mean square), though studies of n-type and p-type layers differ by more than that among themselves. Within one study, the difference between two contacts was 1.00 eV off, which is worse than the 0.42 eV of predicting none. AlGaN₂, BN, most compounds and interface energies are unchecked. That comparison came before the search was made to favour stoichiometric faces, and a rerun of most of its cases was still worse than predicting none. The calculated gaps of GaN and AlN are 3.15 and 5.61 eV, against a measured 3.43 (Liu et al., MRS Proceedings) and 6.02 (Physical Review B 82, 075208, 2010). So these values are this method's, and aren't known to be a real contact's.", "properties": {}}, "notes": ["across this face the ordered alloy is a stack of pure planes, and each face is tried with only three of its four endings, so which parent compound's layer the contact meets, and a surplus of up to a plane, needn't be a preference", "on this polar face the barrier is rough, as the potential's slope in the semiconductor's middle is followed in a straight line to the face", "every interface is clean and at 0 K; the search lets the outer 3 to 4 Å of each crystal mix, which for a reactive metal can take up most or all of the contact, as that may be only 11 Å thick", "the search is short and can miss the lowest arrangement, and the barriers have no image lowering or band bending", "the k-mesh is shifted to leave out the zone's centre, so states at a band's very edge aren't sampled; a negative barrier means that the Fermi level lies in the band, and its size is rough", "VASP supplied the band edges' small steps from the k-mesh to the true extrema, and the spin–orbit shift", "the two mixed elements' chemical potentials differ as the energies of formation of AlN and GaN do, or as nearly as the contact allows", "in choosing the cells, any more or less N than a stoichiometric face has was priced at whichever end of the semiconductor's range of chemical potentials favours it least", "AlGaN₂ is an ordered crystal, which stands for the alloy with equal parts", "the search could add or remove outer atoms, so the element that meets the contact needn't be the one that usually ends this face"], "electron_barrier_eV": 1.47, "hole_barrier_eV": 2.71, "hse06_band_gap_eV": 4.18, "interface_energy_J_per_m2": 1.31, "interface_energy_with_no_reservoir_J_per_m2": 1.43, "values_are": "means over the cells", "cells_without_a_result": 0, "barrier_standard_error_eV": 0.19, "barrier_standard_error_is": "from the 0.27 eV by which such a contact's cells usually scatter", "chemical_potentials_against_the_elements_eV": {"Al": -2.6, "Ga": -0.65, "N": -0.65, "Pd": -0.6, "Sn": -0.2}, "cells": [{"contact_face": "(201)", "contact_strains_percent": [0.3, -3.0], "area_angstrom2": 68.5, "formula": "Al32Ga40N72Pd14Sn36", "electron_barrier_eV": 1.53, "hole_barrier_eV": 2.65, "interface_energy_J_per_m2": 1.27, "rough_electron_barrier_at_the_opposite_face_eV": 2.13, "k_mesh": [4, 4, 1], "largest_force_eV_per_angstrom": 0.096, "relaxation_settled": true, "thickest_mixed_layer_angstrom": 0.0, "contact_atoms": 50, "contact_atoms_over_3.6_angstrom_from_the_semiconductors": 35, "structure_from_the_learned_potential": {"lattice_angstrom": [[-6.291, 0.0, 0.0], [3.145, -10.896, 0.0], [3.092, -0.062, 40.203]], "species": ["Sn", "Sn", "Pd", "Pd", "Sn", "Sn", "Sn", "Sn", "Pd", "Sn", "Pd", "Sn", "N", "N", "N", "N", "N", "N", "N", "N", "Ga", "Ga", "Ga", "Ga", "Ga", "Ga", "Ga", "Ga", "N", "N", "N", "N", "N", "N", "N", "N", "Al", "Al", "Al", "Al", "Al", "Al", "Al", "Al", "N", "N", "N", "N", "N", "N", "N", "N", "Ga", "Ga", "Ga", "Ga", "Ga", "Ga", "Ga", "Ga", "N", "N", "N", "N", "N", "N", "N", "N", "Al", "Al", "Al", "Al", "Al", "Al", "Al", "Al", "N", "N", "N", "N", "N", "N", "N", "N", "Ga", "Ga", "Ga", "Ga", "Ga", "Ga", "Ga", "Ga", "N", "N", "N", "N", "N", "N", "N", "N", "Al", "Al", "Al", "Al", "Al", "Al", "Al", "Al", "N", "N", "N", "N", "N", "N", "N", "N", "Ga", "Ga", "Ga", "Ga", "Ga", "Ga", "Ga", "Ga", "N", "N", "N", "N", "N", "N", "N", "N", "Al", "Al", "Al", "Al", "Al", "Al", "Al", "Al", "N", "N", "N", "N", "N", "N", "N", "N", "Ga", "Ga", "Ga", "Ga", "Ga", "Ga", "Ga", "Ga", "Sn", "Sn", "Pd", "Pd", "Sn", "Sn", "Sn", "Sn", "Pd", "Pd", "Sn", "Sn", "Sn", "Sn", "Sn", "Sn", "Pd", "Pd", "Sn", "Sn", "Sn", "Sn", "Sn", "Sn", "Pd", "Pd", "Sn", "Sn", "Sn", "Sn", "Sn", "Sn", "Pd", "Pd", "Sn", "Sn", "Sn", "Sn"], "cartesian_positions_angstrom": [[-3.046, -4.094, -15.494], [-3.21, -8.376, -14.953], [-1.356, -6.324, -15.077], [-3.252, -1.547, -14.316], [-0.04, -10.309, -12.702], [-4.833, -2.942, -12.719], [-1.486, -2.784, -12.711], [0.114, -5.974, -12.692], [-1.657, -8.053, -12.679], [-3.171, -10.656, -12.622], [1.756, -8.256, -12.628], [-3.133, -5.703, -12.626], [-0.006, -10.87, -10.574], [-4.723, -2.737, -10.554], [-0.0, -5.475, -10.546], [-1.581, -2.715, -10.545], [-1.57, -8.177, -10.479], [-3.144, -10.88, -10.477], [-3.14, -5.46, -10.469], [1.569, -8.175, -10.449], [-0.008, -3.656, -9.88], [-1.59, -0.885, -9.884], [-4.705, -0.9, -9.894], [-3.148, -3.638, -9.866], [-0.004, -9.057, -9.834], [-3.14, -9.047, -9.829], [-1.562, -6.385, -9.83], [1.571, -6.378, -9.821], [-0.003, -3.636, -7.925], [-1.578, -0.91, -7.924], [-4.713, -0.914, -7.929], [-3.146, -3.63, -7.914], [-0.001, -9.086, -7.875], [-1.568, -6.353, -7.878], [1.571, -6.351, -7.873], [-3.142, -9.08, -7.869], [0.001, -0.002, -7.332], [-1.574, -2.721, -7.331], [-4.72, -2.723, -7.333], [1.573, -8.177, -7.304], [-3.147, -0.003, -7.32], [-3.144, -5.446, -7.312], [-1.571, -8.175, -7.3], [-0.0, -5.447, -7.305], [-1.573, -8.171, -5.414], [-3.146, -5.443, -5.426], [-4.721, -2.724, -5.442], [1.571, -8.171, -5.417], [-0.001, -5.442, -5.422], [-1.573, -2.724, -5.441], [-3.147, -0.005, -5.431], [-0.001, -0.006, -5.439], [-3.146, -9.084, -4.759], [1.573, -6.354, -4.756], [-0.001, -3.628, -4.758], [-0.0, -9.082, -4.756], [-1.574, -6.354, -4.755], [-3.146, -3.628, -4.761], [-4.72, -0.91, -4.76], [-1.573, -0.909, -4.761], [-3.145, -9.08, -2.798], [1.573, -6.356, -2.798], [0.0, -3.632, -2.798], [0.0, -9.08, -2.798], [-1.573, -6.356, -2.798], [-3.145, -3.632, -2.798], [-4.718, -0.908, -2.798], [-1.573, -0.908, -2.798], [-1.573, -8.172, -2.226], [-3.145, -5.448, -2.226], [-4.718, -2.724, -2.226], [1.573, -8.172, -2.226], [0.0, -5.448, -2.226], [-1.573, -2.724, -2.226], [-3.145, 0.0, -2.226], [0.0, 0.0, -2.226], [-1.573, -8.172, -0.334], [-3.145, -5.448, -0.334], [-4.718, -2.724, -0.334], [1.573, -8.172, -0.334], [0.0, -5.448, -0.334], [-1.573, -2.724, -0.334], [-3.145, 0.0, -0.334], [0.0, 0.0, -0.334], [-3.145, -9.08, 0.334], [1.573, -6.356, 0.334], [0.0, -3.632, 0.334], [0.0, -9.08, 0.334], [-1.573, -6.356, 0.334], [-3.145, -3.632, 0.334], [-4.718, -0.908, 0.334], [-1.573, -0.908, 0.334], [-3.145, -9.08, 2.3], [1.573, -6.356, 2.3], [0.0, -3.632, 2.3], [0.0, -9.08, 2.3], [-1.573, -6.356, 2.3], [-3.145, -3.632, 2.3], [-4.718, -0.908, 2.3], [-1.573, -0.908, 2.3], [-1.573, -8.172, 2.872], [-3.145, -5.448, 2.872], [-4.718, -2.724, 2.872], [1.573, -8.172, 2.872], [0.0, -5.448, 2.872], [-1.573, -2.724, 2.872], [-3.145, 0.0, 2.872], [0.0, 0.0, 2.872], [-1.579, -8.168, 4.782], [-3.144, -5.446, 4.774], [-4.719, -2.731, 4.774], [1.576, -8.165, 4.776], [-0.0, -5.448, 4.774], [-1.574, -2.728, 4.777], [-3.148, 0.002, 4.771], [-0.005, 0.005, 4.772], [-3.15, -9.079, 5.424], [1.575, -6.346, 5.428], [-0.001, -3.636, 5.43], [0.002, -9.074, 5.408], [-1.572, -6.346, 5.428], [-3.146, -3.636, 5.432], [-4.724, -0.913, 5.404], [-1.575, -0.91, 5.412], [-4.73, -0.918, 7.367], [-0.001, -3.636, 7.412], [0.004, -9.068, 7.382], [1.579, -6.341, 7.404], [-1.566, -6.346, 7.412], [-3.141, -3.642, 7.42], [-1.577, -0.907, 7.39], [-3.154, -9.083, 7.436], [-1.571, -2.719, 7.942], [-6.287, -0.028, 7.934], [-0.022, -10.896, 7.903], [-1.56, -8.16, 7.911], [1.556, -8.138, 7.946], [-4.717, -2.723, 7.951], [0.012, -5.449, 7.989], [-3.142, -5.46, 7.995], [-3.212, 0.009, 9.774], [-1.568, -2.678, 9.865], [-4.714, -2.732, 9.851], [-1.57, -8.181, 9.828], [-6.287, -0.024, 9.888], [0.022, -5.462, 9.905], [1.562, -8.111, 9.878], [-3.118, -5.477, 9.926], [-1.637, -0.855, 10.449], [-3.164, -9.076, 10.219], [-3.128, -3.628, 10.46], [0.006, -9.084, 10.474], [-0.008, -3.625, 10.495], [-1.536, -6.386, 10.568], [1.592, -6.312, 10.772], [-4.708, -0.941, 10.658], [0.684, -10.422, 12.829], [-2.967, -3.682, 13.176], [1.633, -5.934, 13.408], [-4.416, -1.345, 13.131], [0.229, -3.577, 13.166], [-0.543, -7.473, 13.034], [-3.44, -8.249, 13.988], [-0.275, -0.625, 14.472], [-1.214, -9.7, 14.653], [-1.355, -3.178, 15.401], [-2.915, -5.577, 15.657], [-3.43, -1.315, 15.6], [0.142, -5.61, 15.768], [0.892, -9.127, 16.261], [-2.358, -9.834, 17.117], [0.795, -2.719, 17.107], [-1.285, -0.779, 17.157], [-4.466, -5.187, 18.048], [-2.329, -3.36, 18.021], [-2.616, -7.207, 18.421], [0.583, -7.626, 18.876], [-0.188, -11.158, 19.004], [-0.19, -0.862, 19.699], [-0.293, -4.641, 19.705], [-4.414, -2.767, 19.747], [-1.34, -7.129, 20.9], [-3.475, -5.2, 20.85], [-3.378, -9.016, 20.9], [-0.294, -9.626, 21.658], [-2.445, -2.148, 21.711], [0.718, -2.507, 22.249], [0.801, -6.492, 22.544], [-1.24, -4.613, 22.277], [1.774, -8.969, 23.343], [-2.341, -7.227, 23.655], [-2.437, -10.85, 23.869], [-2.346, -0.54, 24.403], [-3.083, -4.123, 24.333]]}, "structure_relaxed_in_r2scan": {"lattice_angstrom": [[-6.291, 0.0, 0.0], [3.145, -10.896, 0.0], [2.999, -0.261, 40.035]], "species": ["Sn", "Sn", "Pd", "Pd", "Sn", "Sn", "Sn", "Sn", "Pd", "Sn", "Pd", "Sn", "N", "N", "N", "N", "N", "N", "N", "N", "Ga", "Ga", "Ga", "Ga", "Ga", "Ga", "Ga", "Ga", "N", "N", "N", "N", "N", "N", "N", "N", "Al", "Al", "Al", "Al", "Al", "Al", "Al", "Al", "N", "N", "N", "N", "N", "N", "N", "N", "Ga", "Ga", "Ga", "Ga", "Ga", "Ga", "Ga", "Ga", "N", "N", "N", "N", "N", "N", "N", "N", "Al", "Al", "Al", "Al", "Al", "Al", "Al", "Al", "N", "N", "N", "N", "N", "N", "N", "N", "Ga", "Ga", "Ga", "Ga", "Ga", "Ga", "Ga", "Ga", "N", "N", "N", "N", "N", "N", "N", "N", "Al", "Al", "Al", "Al", "Al", "Al", "Al", "Al", "N", "N", "N", "N", "N", "N", "N", "N", "Ga", "Ga", "Ga", "Ga", "Ga", "Ga", "Ga", "Ga", "N", "N", "N", "N", "N", "N", "N", "N", "Al", "Al", "Al", "Al", "Al", "Al", "Al", "Al", "N", "N", "N", "N", "N", "N", "N", "N", "Ga", "Ga", "Ga", "Ga", "Ga", "Ga", "Ga", "Ga", "Sn", "Sn", "Pd", "Pd", "Sn", "Sn", "Sn", "Sn", "Pd", "Pd", "Sn", "Sn", "Sn", "Sn", "Sn", "Sn", "Pd", "Pd", "Sn", "Sn", "Sn", "Sn", "Sn", "Sn", "Pd", "Pd", "Sn", "Sn", "Sn", "Sn", "Sn", "Sn", "Pd", "Pd", "Sn", "Sn", "Sn", "Sn"], "cartesian_positions_angstrom": [[-3.058, -4.098, -15.408], [-3.168, -8.276, -14.889], [-1.259, -6.25, -15.042], [-3.23, -1.518, -14.298], [-0.042, -10.306, -12.699], [-4.858, -2.94, -12.742], [-1.523, -2.836, -12.696], [0.152, -5.969, -12.678], [-1.634, -8.037, -12.659], [-3.206, -10.673, -12.676], [1.746, -8.236, -12.611], [-3.116, -5.688, -12.586], [-0.006, -10.864, -10.563], [-4.727, -2.741, -10.552], [0.006, -5.478, -10.528], [-1.586, -2.716, -10.528], [-1.567, -8.167, -10.445], [-3.144, -10.879, -10.511], [-3.138, -5.466, -10.431], [1.567, -8.173, -10.42], [-0.008, -3.652, -9.881], [-1.588, -0.882, -9.896], [-4.71, -0.903, -9.914], [-3.155, -3.635, -9.862], [-0.006, -9.057, -9.828], [-3.139, -9.05, -9.845], [-1.558, -6.384, -9.815], [1.572, -6.381, -9.804], [-0.004, -3.638, -7.916], [-1.577, -0.908, -7.923], [-4.716, -0.914, -7.932], [-3.149, -3.63, -7.902], [-0.002, -9.088, -7.86], [-1.567, -6.352, -7.855], [1.569, -6.352, -7.851], [-3.143, -9.083, -7.867], [0.001, -0.002, -7.335], [-1.575, -2.72, -7.334], [-4.722, -2.721, -7.335], [1.573, -8.18, -7.304], [-3.149, -0.004, -7.324], [-3.144, -5.445, -7.306], [-1.572, -8.177, -7.302], [-0.001, -5.445, -7.296], [-1.573, -8.171, -5.408], [-3.145, -5.442, -5.414], [-4.721, -2.723, -5.437], [1.573, -8.172, -5.41], [0.0, -5.441, -5.409], [-1.573, -2.723, -5.437], [-3.147, -0.007, -5.427], [0.0, -0.007, -5.433], [-3.145, -9.085, -4.762], [1.574, -6.355, -4.758], [-0.001, -3.626, -4.76], [-0.0, -9.084, -4.76], [-1.573, -6.354, -4.756], [-3.146, -3.627, -4.763], [-4.72, -0.91, -4.763], [-1.572, -0.909, -4.764], [-3.145, -9.08, -2.798], [1.573, -6.356, -2.798], [0.0, -3.632, -2.798], [0.0, -9.08, -2.798], [-1.573, -6.356, -2.798], [-3.145, -3.632, -2.798], [-4.718, -0.908, -2.798], [-1.573, -0.908, -2.798], [-1.573, -8.172, -2.226], [-3.145, -5.448, -2.226], [-4.718, -2.724, -2.226], [1.573, -8.172, -2.226], [0.0, -5.448, -2.226], [-1.573, -2.724, -2.226], [-3.145, 0.0, -2.226], [0.0, 0.0, -2.226], [-1.573, -8.172, -0.334], [-3.145, -5.448, -0.334], [-4.718, -2.724, -0.334], [1.573, -8.172, -0.334], [0.0, -5.448, -0.334], [-1.573, -2.724, -0.334], [-3.145, 0.0, -0.334], [0.0, 0.0, -0.334], [-3.145, -9.08, 0.334], [1.573, -6.356, 0.334], [0.0, -3.632, 0.334], [0.0, -9.08, 0.334], [-1.573, -6.356, 0.334], [-3.145, -3.632, 0.334], [-4.718, -0.908, 0.334], [-1.573, -0.908, 0.334], [-3.145, -9.08, 2.3], [1.573, -6.356, 2.3], [0.0, -3.632, 2.3], [0.0, -9.08, 2.3], [-1.573, -6.356, 2.3], [-3.145, -3.632, 2.3], [-4.718, -0.908, 2.3], [-1.573, -0.908, 2.3], [-1.573, -8.172, 2.872], [-3.145, -5.448, 2.872], [-4.718, -2.724, 2.872], [1.573, -8.172, 2.872], [0.0, -5.448, 2.872], [-1.573, -2.724, 2.872], [-3.145, 0.0, 2.872], [0.0, 0.0, 2.872], [-1.568, -8.167, 4.77], [-3.135, -5.447, 4.771], [-4.711, -2.731, 4.772], [1.583, -8.165, 4.766], [0.008, -5.449, 4.771], [-1.566, -2.726, 4.775], [-3.14, -0.0, 4.772], [0.004, 0.002, 4.764], [-3.141, -9.079, 5.423], [1.584, -6.35, 5.434], [0.008, -3.638, 5.435], [0.012, -9.071, 5.414], [-1.563, -6.35, 5.436], [-3.138, -3.637, 5.438], [-4.719, -0.913, 5.416], [-1.562, -0.909, 5.423], [-4.72, -0.918, 7.377], [0.016, -3.641, 7.406], [0.024, -9.07, 7.375], [1.598, -6.345, 7.399], [-1.55, -6.353, 7.408], [-3.127, -3.641, 7.412], [-1.555, -0.908, 7.398], [-3.134, -9.082, 7.388], [-1.553, -2.729, 7.955], [-6.269, 0.008, 7.969], [-0.006, -10.893, 7.901], [-1.558, -8.177, 7.936], [1.597, -8.152, 7.968], [-4.703, -2.728, 7.976], [0.029, -5.455, 7.997], [-3.123, -5.459, 8.003], [-3.18, 0.004, 9.774], [-1.541, -2.7, 9.868], [-4.69, -2.741, 9.867], [-1.553, -8.202, 9.822], [-6.27, 0.015, 9.898], [0.044, -5.457, 9.905], [1.608, -8.12, 9.86], [-3.088, -5.472, 9.923], [-1.595, -0.867, 10.375], [-3.131, -9.05, 10.581], [-3.103, -3.632, 10.533], [0.045, -9.065, 10.441], [0.02, -3.634, 10.562], [-1.511, -6.41, 10.545], [1.62, -6.332, 10.72], [-4.702, -0.929, 10.63], [0.548, -10.283, 12.854], [-2.983, -3.638, 13.199], [1.744, -5.96, 13.418], [-4.444, -1.287, 13.097], [0.265, -3.558, 13.21], [-0.48, -7.377, 13.122], [-3.33, -8.326, 13.208], [-0.359, -0.552, 14.389], [-1.373, -9.644, 14.636], [-1.355, -3.109, 15.362], [-2.854, -5.611, 15.59], [-3.476, -1.308, 15.549], [0.197, -5.594, 15.738], [0.667, -9.182, 16.373], [-2.509, -9.76, 17.07], [0.777, -2.672, 17.085], [-1.346, -0.765, 17.137], [-4.545, -5.155, 18.065], [-2.397, -3.372, 17.929], [-2.678, -7.153, 18.336], [0.53, -7.605, 18.899], [-0.184, -11.148, 19.009], [-0.186, -0.825, 19.639], [-0.374, -4.567, 19.665], [-4.435, -2.729, 19.747], [-1.44, -7.171, 20.84], [-3.57, -5.19, 20.795], [-3.502, -8.994, 20.791], [-0.397, -9.665, 21.637], [-2.37, -2.113, 21.602], [0.749, -2.623, 22.316], [0.711, -6.558, 22.454], [-1.327, -4.627, 22.18], [1.72, -9.058, 23.265], [-2.383, -7.342, 23.561], [-2.49, -10.882, 23.799], [-2.414, -0.666, 24.331], [-3.269, -4.123, 24.162]]}}, {"contact_face": "(201)", "contact_strains_percent": [0.3, -3.0], "area_angstrom2": 68.5, "formula": "Al32Ga40N72Pd11Sn28", "electron_barrier_eV": 1.41, "hole_barrier_eV": 2.77, "interface_energy_J_per_m2": 1.34, "rough_electron_barrier_at_the_opposite_face_eV": 2.03, "k_mesh": [4, 4, 1], "largest_force_eV_per_angstrom": 0.084, "relaxation_settled": true, "thickest_mixed_layer_angstrom": 0.0, "contact_atoms": 39, "contact_atoms_over_3.6_angstrom_from_the_semiconductors": 24, "structure_from_the_learned_potential": {"lattice_angstrom": [[-6.291, 0.0, 0.0], [3.145, -10.896, 0.0], [0.573, -4.408, 36.506]], "species": ["Sn", "Sn", "Pd", "Pd", "Sn", "Sn", "Sn", "Sn", "Sn", "Pd", "Pd", "Sn", "N", "N", "N", "N", "N", "N", "N", "N", "Ga", "Ga", "Ga", "Ga", "Ga", "Ga", "Ga", "Ga", "N", "N", "N", "N", "N", "N", "N", "N", "Al", "Al", "Al", "Al", "Al", "Al", "Al", "Al", "N", "N", "N", "N", "N", "N", "N", "N", "Ga", "Ga", "Ga", "Ga", "Ga", "Ga", "Ga", "Ga", "N", "N", "N", "N", "N", "N", "N", "N", "Al", "Al", "Al", "Al", "Al", "Al", "Al", "Al", "N", "N", "N", "N", "N", "N", "N", "N", "Ga", "Ga", "Ga", "Ga", "Ga", "Ga", "Ga", "Ga", "N", "N", "N", "N", "N", "N", "N", "N", "Al", "Al", "Al", "Al", "Al", "Al", "Al", "Al", "N", "N", "N", "N", "N", "N", "N", "N", "Ga", "Ga", "Ga", "Ga", "Ga", "Ga", "Ga", "Ga", "N", "N", "N", "N", "N", "N", "N", "N", "Al", "Al", "Al", "Al", "Al", "Al", "Al", "Al", "N", "N", "N", "N", "N", "N", "N", "N", "Ga", "Ga", "Ga", "Ga", "Ga", "Ga", "Ga", "Ga", "Pd", "Sn", "Sn", "Sn", "Pd", "Sn", "Sn", "Pd", "Sn", "Sn", "Sn", "Sn", "Sn", "Pd", "Pd", "Sn", "Sn", "Sn", "Sn", "Sn", "Sn", "Pd", "Pd", "Sn", "Sn", "Sn", "Sn"], "cartesian_positions_angstrom": [[-0.939, -2.507, -15.306], [1.617, -7.822, -15.173], [-3.336, -3.669, -14.582], [-0.438, -9.608, -14.869], [3.014, -10.812, -12.609], [-1.613, -8.209, -12.74], [-3.193, -5.596, -12.692], [-3.097, -0.255, -12.695], [-4.919, -2.678, -12.65], [-1.338, -2.476, -12.724], [1.731, -8.01, -12.647], [-0.051, -5.492, -12.638], [-3.154, -0.004, -10.528], [-1.567, -8.19, -10.55], [-3.153, -10.889, -10.468], [-3.151, -5.448, -10.534], [-4.724, -2.733, -10.506], [1.586, -8.169, -10.486], [-1.563, -2.711, -10.523], [-0.01, -5.452, -10.486], [0.022, -9.074, -9.884], [-3.118, -3.62, -9.893], [-4.721, -0.908, -9.839], [-3.153, -9.064, -9.837], [-1.582, -0.929, -9.836], [-1.582, -6.372, -9.856], [1.57, -6.372, -9.845], [-0.027, -3.624, -9.845], [-0.002, -9.082, -7.91], [-4.716, -0.911, -7.895], [-3.138, -9.079, -7.885], [-1.577, -0.904, -7.885], [-1.576, -6.362, -7.906], [-3.144, -3.635, -7.918], [1.573, -6.351, -7.891], [-0.0, -3.633, -7.891], [1.572, -8.172, -7.32], [-1.576, -2.726, -7.317], [-0.001, -10.891, -7.312], [-1.568, -8.176, -7.313], [3.145, -10.895, -7.312], [-4.714, -2.731, -7.32], [-0.001, -5.448, -7.317], [-3.147, -5.445, -7.32], [-1.571, -8.17, -5.426], [-3.145, -5.447, -5.431], [-4.718, -2.725, -5.431], [1.571, -8.172, -5.43], [-0.003, -5.448, -5.429], [-1.576, -2.724, -5.428], [-3.148, 0.002, -5.426], [-0.0, -0.001, -5.425], [-3.146, -9.079, -4.759], [1.572, -6.355, -4.76], [-0.001, -3.631, -4.76], [0.0, -9.078, -4.756], [-1.574, -6.355, -4.757], [-3.146, -3.632, -4.757], [-4.718, -0.909, -4.757], [-1.574, -0.908, -4.758], [-3.145, -9.08, -2.798], [1.573, -6.356, -2.798], [0.0, -3.632, -2.798], [0.0, -9.08, -2.798], [-1.573, -6.356, -2.798], [-3.145, -3.632, -2.798], [-4.718, -0.908, -2.798], [-1.573, -0.908, -2.798], [-1.573, -8.172, -2.226], [-3.145, -5.448, -2.226], [-4.718, -2.724, -2.226], [1.573, -8.172, -2.226], [0.0, -5.448, -2.226], [-1.573, -2.724, -2.226], [-3.145, 0.0, -2.226], [0.0, 0.0, -2.226], [-1.573, -8.172, -0.334], [-3.145, -5.448, -0.334], [-4.718, -2.724, -0.334], [1.573, -8.172, -0.334], [0.0, -5.448, -0.334], [-1.573, -2.724, -0.334], [-3.145, 0.0, -0.334], [0.0, 0.0, -0.334], [-3.145, -9.08, 0.334], [1.573, -6.356, 0.334], [0.0, -3.632, 0.334], [0.0, -9.08, 0.334], [-1.573, -6.356, 0.334], [-3.145, -3.632, 0.334], [-4.718, -0.908, 0.334], [-1.573, -0.908, 0.334], [-3.145, -9.08, 2.3], [1.573, -6.356, 2.3], [0.0, -3.632, 2.3], [0.0, -9.08, 2.3], [-1.573, -6.356, 2.3], [-3.145, -3.632, 2.3], [-4.718, -0.908, 2.3], [-1.573, -0.908, 2.3], [-1.573, -8.172, 2.872], [-3.145, -5.448, 2.872], [-4.718, -2.724, 2.872], [1.573, -8.172, 2.872], [0.0, -5.448, 2.872], [-1.573, -2.724, 2.872], [-3.145, 0.0, 2.872], [0.0, 0.0, 2.872], [-1.577, -8.171, 4.784], [-3.146, -5.452, 4.772], [-4.72, -2.722, 4.768], [1.577, -8.173, 4.78], [-0.0, -5.454, 4.778], [-1.574, -2.725, 4.773], [-3.148, 0.006, 4.767], [0.001, 0.008, 4.78], [-3.146, -9.076, 5.439], [1.576, -6.357, 5.428], [0.002, -3.634, 5.414], [0.002, -9.077, 5.422], [-1.577, -6.353, 5.431], [-3.151, -3.636, 5.413], [-4.714, -0.907, 5.417], [-1.578, -0.903, 5.408], [-3.154, -3.639, 7.382], [0.006, -9.071, 7.396], [-4.709, -0.91, 7.392], [0.004, -3.638, 7.39], [-1.579, -6.352, 7.419], [-1.582, -0.9, 7.375], [1.58, -6.359, 7.409], [-3.143, -9.08, 7.464], [-1.582, -2.722, 7.896], [0.007, -5.456, 7.943], [-4.714, -2.725, 7.939], [-3.153, -5.436, 7.979], [-6.291, -0.036, 7.928], [1.551, -8.159, 7.975], [-0.0, -10.879, 7.962], [-1.543, -8.164, 7.96], [-1.582, -2.714, 9.77], [-4.734, -2.726, 9.86], [0.009, -5.486, 9.852], [-0.006, -10.857, 9.858], [-6.296, -0.048, 9.851], [-3.162, -5.406, 9.912], [-1.535, -8.176, 9.894], [1.56, -8.158, 9.924], [-3.136, -9.103, 10.214], [1.578, -6.335, 10.617], [-0.026, -3.642, 10.398], [-1.623, -0.939, 10.488], [-3.134, -3.571, 10.576], [-1.59, -6.335, 10.514], [-4.683, -0.918, 10.542], [0.014, -9.092, 10.751], [-3.06, -2.303, 12.838], [-1.021, -4.07, 12.861], [-1.409, -0.128, 13.137], [-1.904, -7.023, 13.196], [0.033, -8.927, 13.342], [-4.81, -0.136, 13.176], [1.374, -6.511, 13.487], [-3.011, -4.612, 14.615], [-5.125, -2.883, 14.557], [-1.937, -2.156, 15.449], [1.635, -9.244, 15.578], [-1.409, -9.354, 15.718], [-0.632, -5.41, 15.846], [-2.938, -7.113, 15.839], [0.147, -2.9, 17.199], [-3.928, -4.62, 17.189], [-4.151, -0.984, 17.228], [-0.884, -0.295, 17.877], [1.484, -7.524, 18.024], [-1.663, -7.234, 18.303], [-1.855, -3.543, 19.101], [0.329, -5.245, 19.094], [-2.94, -0.802, 19.631], [-5.066, -2.631, 19.906], [-1.735, -9.758, 19.935], [1.448, -9.29, 20.5], [-3.614, -5.725, 20.606]]}, "structure_relaxed_in_r2scan": {"lattice_angstrom": [[-6.291, 0.0, 0.0], [3.145, -10.896, 0.0], [0.368, -4.384, 36.386]], "species": ["Sn", "Sn", "Pd", "Pd", "Sn", "Sn", "Sn", "Sn", "Sn", "Pd", "Pd", "Sn", "N", "N", "N", "N", "N", "N", "N", "N", "Ga", "Ga", "Ga", "Ga", "Ga", "Ga", "Ga", "Ga", "N", "N", "N", "N", "N", "N", "N", "N", "Al", "Al", "Al", "Al", "Al", "Al", "Al", "Al", "N", "N", "N", "N", "N", "N", "N", "N", "Ga", "Ga", "Ga", "Ga", "Ga", "Ga", "Ga", "Ga", "N", "N", "N", "N", "N", "N", "N", "N", "Al", "Al", "Al", "Al", "Al", "Al", "Al", "Al", "N", "N", "N", "N", "N", "N", "N", "N", "Ga", "Ga", "Ga", "Ga", "Ga", "Ga", "Ga", "Ga", "N", "N", "N", "N", "N", "N", "N", "N", "Al", "Al", "Al", "Al", "Al", "Al", "Al", "Al", "N", "N", "N", "N", "N", "N", "N", "N", "Ga", "Ga", "Ga", "Ga", "Ga", "Ga", "Ga", "Ga", "N", "N", "N", "N", "N", "N", "N", "N", "Al", "Al", "Al", "Al", "Al", "Al", "Al", "Al", "N", "N", "N", "N", "N", "N", "N", "N", "Ga", "Ga", "Ga", "Ga", "Ga", "Ga", "Ga", "Ga", "Pd", "Sn", "Sn", "Sn", "Pd", "Sn", "Sn", "Pd", "Sn", "Sn", "Sn", "Sn", "Sn", "Pd", "Pd", "Sn", "Sn", "Sn", "Sn", "Sn", "Sn", "Pd", "Pd", "Sn", "Sn", "Sn", "Sn"], "cartesian_positions_angstrom": [[-1.08, -2.406, -15.296], [1.665, -7.788, -15.126], [-3.407, -3.67, -14.588], [-0.375, -9.548, -14.82], [2.996, -10.83, -12.624], [-1.696, -8.216, -12.735], [-3.142, -5.545, -12.686], [-3.08, -0.276, -12.696], [-4.948, -2.642, -12.639], [-1.368, -2.495, -12.697], [1.742, -7.915, -12.603], [-0.011, -5.538, -12.674], [-3.154, -0.005, -10.522], [-1.567, -8.187, -10.544], [-3.162, -10.888, -10.458], [-3.145, -5.441, -10.508], [-4.729, -2.728, -10.492], [1.584, -8.161, -10.451], [-1.566, -2.713, -10.493], [-0.005, -5.448, -10.493], [0.021, -9.074, -9.889], [-3.123, -3.616, -9.886], [-4.727, -0.9, -9.841], [-3.153, -9.064, -9.839], [-1.584, -0.927, -9.834], [-1.575, -6.367, -9.858], [1.572, -6.36, -9.848], [-0.03, -3.628, -9.848], [-0.004, -9.084, -7.903], [-4.719, -0.911, -7.886], [-3.137, -9.08, -7.877], [-1.579, -0.905, -7.872], [-1.574, -6.362, -7.898], [-3.147, -3.634, -7.902], [1.572, -6.35, -7.88], [-0.002, -3.635, -7.882], [1.571, -8.172, -7.327], [-1.577, -2.726, -7.318], [-0.003, -10.891, -7.312], [-1.568, -8.176, -7.314], [3.143, -10.895, -7.313], [-4.717, -2.73, -7.319], [-0.0, -5.448, -7.316], [-3.147, -5.444, -7.32], [-1.571, -8.17, -5.42], [-3.144, -5.447, -5.424], [-4.718, -2.724, -5.423], [1.572, -8.172, -5.427], [-0.002, -5.448, -5.421], [-1.574, -2.724, -5.421], [-3.148, 0.003, -5.419], [-0.0, 0.0, -5.419], [-3.146, -9.078, -4.764], [1.573, -6.356, -4.765], [-0.001, -3.631, -4.763], [0.001, -9.078, -4.76], [-1.573, -6.355, -4.76], [-3.146, -3.632, -4.761], [-4.719, -0.908, -4.761], [-1.574, -0.908, -4.762], [-3.145, -9.08, -2.798], [1.573, -6.356, -2.798], [0.0, -3.632, -2.798], [0.0, -9.08, -2.798], [-1.573, -6.356, -2.798], [-3.145, -3.632, -2.798], [-4.718, -0.908, -2.798], [-1.573, -0.908, -2.798], [-1.573, -8.172, -2.226], [-3.145, -5.448, -2.226], [-4.718, -2.724, -2.226], [1.573, -8.172, -2.226], [0.0, -5.448, -2.226], [-1.573, -2.724, -2.226], [-3.145, 0.0, -2.226], [0.0, 0.0, -2.226], [-1.573, -8.172, -0.334], [-3.145, -5.448, -0.334], [-4.718, -2.724, -0.334], [1.573, -8.172, -0.334], [0.0, -5.448, -0.334], [-1.573, -2.724, -0.334], [-3.145, 0.0, -0.334], [0.0, 0.0, -0.334], [-3.145, -9.08, 0.334], [1.573, -6.356, 0.334], [0.0, -3.632, 0.334], [0.0, -9.08, 0.334], [-1.573, -6.356, 0.334], [-3.145, -3.632, 0.334], [-4.718, -0.908, 0.334], [-1.573, -0.908, 0.334], [-3.145, -9.08, 2.3], [1.573, -6.356, 2.3], [0.0, -3.632, 2.3], [0.0, -9.08, 2.3], [-1.573, -6.356, 2.3], [-3.145, -3.632, 2.3], [-4.718, -0.908, 2.3], [-1.573, -0.908, 2.3], [-1.573, -8.172, 2.872], [-3.145, -5.448, 2.872], [-4.718, -2.724, 2.872], [1.573, -8.172, 2.872], [0.0, -5.448, 2.872], [-1.573, -2.724, 2.872], [-3.145, 0.0, 2.872], [0.0, 0.0, 2.872], [-1.57, -8.169, 4.777], [-3.14, -5.45, 4.769], [-4.714, -2.723, 4.764], [1.583, -8.17, 4.773], [0.006, -5.453, 4.773], [-1.568, -2.725, 4.768], [-3.143, 0.006, 4.764], [0.008, 0.008, 4.772], [-3.139, -9.074, 5.441], [1.582, -6.356, 5.434], [0.008, -3.635, 5.422], [0.009, -9.075, 5.423], [-1.57, -6.352, 5.436], [-3.144, -3.634, 5.421], [-4.709, -0.909, 5.42], [-1.57, -0.903, 5.411], [-3.143, -3.635, 7.382], [0.019, -9.07, 7.385], [-4.699, -0.912, 7.383], [0.013, -3.64, 7.386], [-1.567, -6.351, 7.411], [-1.567, -0.9, 7.366], [1.592, -6.357, 7.404], [-3.13, -9.074, 7.436], [-1.568, -2.718, 7.919], [0.019, -5.456, 7.965], [-4.707, -2.726, 7.962], [-3.139, -5.432, 7.994], [-6.278, -0.023, 7.933], [1.567, -8.16, 7.989], [0.013, -10.881, 7.964], [-1.531, -8.164, 7.971], [-1.562, -2.703, 9.785], [-4.723, -2.728, 9.87], [0.03, -5.486, 9.861], [0.014, -10.865, 9.842], [-6.269, -0.026, 9.835], [-3.14, -5.4, 9.909], [-1.509, -8.174, 9.887], [1.579, -8.159, 9.919], [-3.111, -9.09, 10.284], [1.608, -6.337, 10.635], [-0.014, -3.641, 10.465], [-1.589, -0.917, 10.507], [-3.116, -3.561, 10.619], [-1.573, -6.339, 10.536], [-4.668, -0.91, 10.558], [0.037, -9.111, 10.755], [-3.069, -2.364, 12.902], [-1.017, -4.12, 12.894], [-1.421, -0.177, 13.093], [-1.892, -7.051, 13.176], [0.052, -8.94, 13.34], [-4.785, -0.163, 13.153], [1.394, -6.524, 13.448], [-3.063, -4.668, 14.629], [-5.158, -2.867, 14.612], [-1.937, -2.23, 15.454], [1.629, -9.42, 15.58], [-1.416, -9.388, 15.692], [-0.643, -5.444, 15.916], [-3.079, -7.212, 15.689], [0.108, -2.825, 17.268], [-3.957, -4.616, 17.195], [-4.129, -0.999, 17.155], [-0.941, -0.284, 17.948], [1.438, -7.55, 17.953], [-1.696, -7.384, 18.11], [-1.896, -3.595, 19.13], [0.2, -5.281, 18.953], [-3.081, -0.658, 19.587], [-5.194, -2.537, 19.895], [-2.047, -9.813, 19.834], [1.057, -9.151, 20.537], [-3.863, -5.663, 20.56]]}}], "notes_on_the_results": {"notes": ["the search could add or remove atoms at the chemical potentials given, as if from a reservoir, and the interface energy includes what that gained; had the two crystals been their only source, with pure elements left over or the alloy's proportions shifted, the same cells would give 1.43 J/m², or less if those elements reacted in turn"]}, "run_times": ["structure search with the learned potential PET-MAD, 2 runs (183 to 194 atoms): 890 to 907 s each on 16 vCPUs (AMD EPYC).", "r²SCAN relaxation in our DFT code, 2 runs (183 to 194 atoms): 342 to 532 s each on 16 vCPUs (AMD EPYC, Intel Xeon).", "r²SCAN single point in our DFT code (194 atoms): 1,433 s on 16 vCPUs (AMD EPYC).", "r²SCAN single point in our DFT code (183 atoms): 356 s on 16 vCPUs (Intel Xeon)."]}